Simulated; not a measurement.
{"formula": "NaAgPuSe3", "space_group": "Cmcm", "property": "magnetic ground state among collinear orders", "method": {"name": "r²SCAN+rVV10", "program": "dft", "known_error": "On compounds of Ce, Yb and the actinides in our tests, it told rightly whether a magnet has a net moment or is an antiferromagnet in 29 of 41, and gave moments to 30 of 43 that have no magnetic order."}, "notes": ["The moments are spins alone, and a site's is that within a sphere whose radius is about 0.4 of its atom's shortest bond.", "A label such as Se1 counts that element's sites, in the structure's order.", "The values with spin–orbit coupling rest on a further run, with no atom moved and the spins started along c. All the others leave it out. A small change in an actinide's spin doesn't show that the coupling matters little.", "A partly filled 5f shell has several states in r²SCAN, and a calculation can end in one that is up to 0.1 eV per atom above the lowest, with another gap and another ranking of the magnetic orders.", "The moments on plutonium are the spins alone, without the orbital moment, which opposes the spin and is usually as large or larger. The real moments on plutonium, and their order, may be quite different, or they may vanish. With five 5f electrons plutonium's real moment is about 1 μB at most, and with six it is zero, so a larger spin here doesn't mean a larger real moment.", "r²SCAN puts the filled 5f levels of plutonium too high and the empty ones too low, so the real gap may be much wider than r²SCAN's."], "caution": "Some of these results are doubtful; see the notes after them.", "structure": {"cell": {"a": 4.173, "b": 13.334, "c": 10.767}, "sites": [["Na", "4c", 0, 0.249, 0.25], ["Ag", "4c", 0, 0.5371, 0.25], ["Pu", "4a", 0, 0, 0], ["Se", "4c", 0, 0.9159, 0.25], ["Se", "8f", 0, 0.361, 0.5484]], "relaxed_in": "r²SCAN+rVV10", "starting_structure": "a calculated one from the Open Quantum Materials Database"}, "values": {"magnetic_order": "antiferromagnetic", "kind_of_order_is_decided_in_this_method": true, "net_moment_μB_per_formula_unit": 0.0, "site_moments_μB": {"Ag": [0.05, -0.05], "Pu": [4.3, -4.3], "Se1": [0.11, -0.11], "Se2": [0.11, -0.11]}, "with_spin_orbit": {"sizes_of_spin_moments_μB": {"Pu": 4.07}}, "without_it_on_the_same_k_points": {"sizes_of_spin_moments_μB": {"Pu": 4.3}}, "list_of_orders": [{"order": "the ground state's order (spins opposed in none of the Pu–Pu pairs at 4.17 Å, none at 5.38 Å and all at 6.99 Å)", "energy_meV_per_magnetic_atom": -2.3}, {"order": "parallel spins", "energy_meV_per_magnetic_atom": 0}, {"order": "spins opposed in half of the Pu–Pu pairs at 4.17 Å, none at 5.38 Å and 3/4 at 6.99 Å", "energy_meV_per_magnetic_atom": 7.3}, {"order": "spins opposed in none of the Pu–Pu pairs at 4.17 Å, half at 5.38 Å and all at 6.99 Å", "energy_meV_per_magnetic_atom": 7.5}, {"order": "spins opposed in all of the Pu–Pu pairs at 4.17 Å, none at 5.38 Å and half at 6.99 Å", "energy_meV_per_magnetic_atom": 16.6}]}, "ground_state": {"method": "r²SCAN+rVV10", "program": "dft", "energy_above_hull_meV_per_atom": 35}, "notes_on_the_results": {"notes": ["By their coarse meshes of k-points, the list's energies can be several meV off.", "Spins are parallel out to 6.81 Å, and opposed in all of the Pu–Pu pairs at 6.99 Å and in none at 8.35 Å. The spins form alternating (010) layers, 6.7 Å apart.", "This is the lowest state found from ten collinear starts. The list's distances and energies, per Pu, are from rougher runs with fewer k-points, on the structure relaxed from parallel spins. With the full k-points, and relaxed only where that promised a gain, this state lies 2.4 meV per Pu below parallel spins. Relaxing this order promised next to no gain, so its structure is the one to which the parallel start relaxed. The list leaves out further states, from +8.9 up.", "The ground state's band edges weren't searched for again with spin–orbit coupling, so its gap with that may be too wide."]}}